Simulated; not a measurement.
{"formula": "Rb2Sn3Cl8", "space_group": "C2/m", "property": "relaxed structure and formation energy", "method": {"name": "r²SCAN+rVV10", "program": "dft"}, "notes": ["A learned potential took the relaxation's first steps, and DFT finished it. No distortion of lower symmetry was looked for, except any that an order of spins or orbitals brings, so the crystal may be unstable against one.", "The values with spin–orbit coupling rest on a further run, with no atom moved. All the others leave it out.", "The hull is built from a list of measured and predicted phases of these elements, in the same method. Most of those were relaxed by a learned potential and then loosely by DFT, which in a few left the potential's cell as it was.", "A label such as Sn1 counts that element's sites, in the structure's order.", "The formation energy is relative to bcc Rb, grey Sn and Cl₂ molecules.", "Our list of phases has no other structure of this formula, so none was compared.", "The gap of a halide in r²SCAN+rVV10 is typically 25 to 35% too narrow, by our tests."], "caution": "Some of these results are doubtful; see the notes after them.", "values": {"formation_energy_eV_per_atom": -1.51, "energy_above_hull_meV_per_atom": 82, "cohesive_energy_eV_per_atom": 3.24, "band_gap_eV": 3.04, "gap_is_direct": false, "least_direct_gap_eV": 3.14, "density_g_per_cm3": 3.17, "volume_Å3_per_atom": 32.62, "magnetic_order": "none", "formation_energy_with_spin_orbit_eV_per_atom": -1.502, "band_gap_with_spin_orbit_eV": 3.0, "least_direct_gap_with_spin_orbit_eV": 3.09, "dimensions_of_bonding": 3, "is_polar": false, "nearest_neighbours_Å": {"Sn–Cl": 2.66, "Rb–Cl": 3.23}, "neighbours": {"Rb": "6 Cl at 3.23 to 3.33 Å [distorted RbCl₆ trigonal prism]", "Sn1": "6 Cl at 2.85 Å [SnCl₆ octahedron, angles 83 to 97°]", "Sn2": "6 Cl (2 at 2.66, 2 at 2.79 and 2 at 3.16 Å)", "Cl1": "3 Sn (1 at 2.85 and 2 at 3.16 Å) and 1 Rb at 3.33 Å", "Cl2": "2 Sn at 2.66 Å (98° apart) and 1 Rb at 3.23 Å", "Cl3": "2 Sn at 2.79 and 2.85 Å (96° apart) and 2 Rb at 3.24 and 3.32 Å"}, "shortest_distances_of_other_pairs_Å": {"Sn–Sn": 3.56}, "lowest_mixture_of_other_formulas": [{"formula": "RbSn2Cl5", "space_group": "I4/mcm", "share_of_atoms": 0.615, "formation_energy_eV_per_atom": -1.53, "structure_is_by_analogy": true}, {"formula": "RbSnCl3", "space_group": "P2_1/c", "share_of_atoms": 0.385, "formation_energy_eV_per_atom": -1.691, "structure_is_by_analogy": true}], "energy_above_that_mixture_meV_per_atom": 82}, "structure": {"cell": {"a": 15.581, "b": 7.58, "c": 7.582, "beta": 108.7}, "sites": [["Rb", "4i", 0.2663, 0, 0.8029], ["Sn", "2a", 0, 0, 0], ["Sn", "4h", 0, 0.2346, 0.5], ["Cl", "4i", 0.1331, 0, 0.3603], ["Cl", "4i", 0.399, 0, 0.551], ["Cl", "8j", 0.105, 0.2489, 0.8744]], "relaxed_in": "r²SCAN+rVV10", "before_relaxation": {"source": "a calculated one from the Alexandria database", "space_group": "C2/m", "cell": {"a": 15.918, "b": 8.618, "c": 7.422, "beta": 109.22}, "sites": [["Rb", "4i", 0.2706, 0, 0.8339], ["Sn", "2a", 0, 0, 0], ["Sn", "4h", 0, 0.2581, 0.5], ["Cl", "4i", 0.1068, 0, 0.4024], ["Cl", "4i", 0.3934, 0, 0.5479], ["Cl", "8j", 0.1074, 0.227, 0.8919]]}}, "notes_on_the_results": {"notes": ["The crystal's relaxation moved far from the starting structure.", "Through its 6 Cl, each Sn shares edges with 4 Sn. That count leaves out Rb.", "No moments survive from a start with parallel spins.", "The band gap is indirect, from a point near k = (0, 0.47, 0.5) to the zone-boundary point k = (1, 0, 0). The least direct gap lies at the zone-boundary point k = (0.5, 0.5, −0.5). Here k is in the reciprocal axes of the conventional cell."], "on_the_method": {"known_error": "On compounds with a large volume per atom in our tests, it missed measured formation enthalpies by 0.06 eV per atom and volumes by 1.7% on average. Its competing phases and elements may have used any of our builds. Put on one zero, their energies agreed within 0.13 meV per atom in nine of ten, but about one magnetic run in fifty ended in another state."}}, "run_times": {"relaxation_and_ground_state": ["The learned potential PET-MAD, first guess at the structure, which DFT may not use (13 atoms): 12 s on 4 vCPUs (AMD EPYC).", "r²SCAN+rVV10 single point, 2 runs (13 atoms): 12 s (16 k-points) and 25 s (24 k-points, spin-polarised) on 4 vCPUs (Intel Xeon).", "r²SCAN+rVV10 single point (13 atoms, 96 k-points): 4 s on 16 vCPUs (AMD EPYC).", "r²SCAN+rVV10 relaxation, 2 runs (13 atoms): 3 s (3×3×3 k-mesh, 2 steps) and 8 s (24 k-points, 11 steps) on 16 vCPUs (AMD EPYC).", "r²SCAN+rVV10 single point with band energies, 3 runs (13 atoms, 3×3×3 k-mesh): from 5 s (bands at 71 k-points) to 15 s (bands at 79 k-points) on 16 vCPUs, summing to 28 s.", "r²SCAN+rVV10+SOC single point with band energies (13 atoms, 16 k-points, bands at 12 k-points): 21 s on 16 vCPUs (Intel Xeon).", "Together these used 20 vCPU-minutes."]}}